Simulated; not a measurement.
{"formula": "Ge5Si11", "space_group": "P1", "property": "point defect", "of": {"defect": "C on Ge's site", "site": ["Ge", "1a", 0, 0, 0]}, "method": {"name": "r²SCAN supercell at one k-point, searched from several starting structures in PBEsol, corrected for its size, and set against HSE06's band edges", "program": "VASP 6.6.1, with our DFT code for the band edges and the permittivity, and pydefect 0.10.1 for the correction", "known_error": "This sort of defect wasn't checked systematically, but donors' levels deeper than 0.1 eV were 0.4 eV from measured ones on average, and anion vacancies' 0.6 eV; formation energies were 0.5 eV off for Schottky and Frenkel pairs, nearly all in halides, and a like calculation of neutral oxygen vacancies was 0.8 eV off."}, "notes": ["An electron that might trap itself beside it wasn't sought. Only the nearest neighbours are listed, so longer bonds may be left out."], "structure": {"cell": {"a": 6.746, "b": 10.303, "c": 10.304, "alpha": 81.78, "beta": 83.73, "gamma": 70.9}, "sites": [["Ge", "1a", 0, 0, 0], ["Ge", "1a", 0.0012, 0.2508, 0.2502], ["Ge", "1a", 0.0026, 0.8747, 0.3741], ["Ge", "1a", 0.3693, 0.6746, 0.7389], ["Ge", "1a", 0.3714, 0.4253, 0.4812], ["Ge", "1a", 0.3719, 0.0438, 0.6136], ["Ge", "1a", 0.4946, 0.4347, 0.6924], ["Ge", "1a", 0.5025, 0.1852, 0.4356], ["Ge", "1a", 0.8723, 0.7317, 0.5513], ["Ge", "1a", 0.8784, 0.3564, 0.674], ["Si", "1a", 0.0007, 0.6251, 0.1264], ["Si", "1a", 0.0001, 0.375, 0.8794], ["Si", "1a", 0.3711, 0.2931, 0.8656], ["Si", "1a", 0.3738, 0.547, 0.1103], ["Si", "1a", 0.3793, 0.17, 0.2312], ["Si", "1a", 0.3799, 0.7965, 0.3584], ["Si", "1a", 0.379, 0.9192, 0.9876], ["Si", "1a", 0.4967, 0.8105, 0.562], ["Si", "1a", 0.4994, 0.3132, 0.0637], ["Si", "1a", 0.4984, 0.0608, 0.8182], ["Si", "1a", 0.5018, 0.9369, 0.188], ["Si", "1a", 0.502, 0.5654, 0.3093], ["Si", "1a", 0.5016, 0.6868, 0.9424], ["Si", "1a", 0.8707, 0.2367, 0.0467], ["Si", "1a", 0.8692, 0.9836, 0.7971], ["Si", "1a", 0.8729, 0.8577, 0.1716], ["Si", "1a", 0.8732, 0.4874, 0.2966], ["Si", "1a", 0.874, 0.608, 0.9261], ["Si", "1a", 0.878, 0.1089, 0.4239], ["Si", "1a", 0.9922, 0.7503, 0.7564], ["Si", "1a", 0.9958, 0.4991, 0.4983], ["Si", "1a", 0.9956, 0.1209, 0.6269]], "relaxed_in": "r²SCAN", "starting_structure": "a calculated one from the Open Quantum Materials Database"}, "values": {"host_band_gap_eV": 1.08, "stable_charges": [0], "transition_levels": [], "formation_energy_with_fermi_level_at_valence_band_top_eV": {"0": 2.29}, "formation_energy_with_fermi_level_in_mid_gap_eV": 2.29, "growth_for_these_energies": {"favours_the_defect": "most", "chemical_potentials_from_elements_at_0_K_eV": {"C": -0.6, "Ge": 0.0}, "in_equilibrium_with": ["the phases into which the crystal would decompose, in its place", "elemental Si", "solid SiC from the Materials Project"]}}, "ground_state": {"method": "r²SCAN", "program": "our DFT code", "energy_above_hull_meV_per_atom": 7, "magnetic_order": "none"}, "notes_on_the_results": {"notes": ["Charges from +2 to −2 were calculated, in a supercell of 64 atoms whose images lie 10.3 Å apart. There, at one mean-value k-point, away from Γ, VASP relaxed 14 defect structures with PBEsol, and then, with r²SCAN, the best at each charge that the defect held. A relaxation stops, often at its first step in the second functional, once it is predicted to gain under 4 meV more in the first or 8 meV in the second, and that gain is counted. One that runs out of steps may have up to 50 meV left. The size correction (after Kumagai and Oba) uses a static permittivity of 12.6 to 12.7 by axis. Of three sites it is on the one that is lowest at a charge of 0, by 0.06 and 0.39 eV in PBEsol. Its other charges were started only there, and on another site its levels may differ. Of the ten sites that Ge has, only three were calculated.", "Aligned by the mean electrostatic potential, HSE06's valence-band top lies 0.22 eV below r²SCAN's, and its conduction-band bottom 0.11 eV above r²SCAN's, whose gap is 0.75 eV with the supercell's settings. Unless it is said below, a deep level stays put while those edges move, so its depth changes by that edge's shift.", "The defect is neutral at every Fermi level, with no level in the gap.", "At a charge of 0, it has 4 Si at 2.02 Å, where Ge had 4 Si at 2.41 Å.", "These energies put the crystal 7 meV per atom above its competing phases of other formulas, which is within the functional's error, so it is taken as level with them, which narrows the chemical potentials' range or fixes them.", "The remaining notes are on the crystal's structure and ground state.", "At its size, the gap in r²SCAN is typically 20 to 40% too narrow, by our tests, and can be under half the real one."]}, "run_times": {"this_property": ["Our DFT code, r²SCAN single point (32 atoms, 18 k-points): 14 s on 16 vCPUs (AMD EPYC).", "Our DFT code, HSE06 single point with band energies (32 atoms, 16 k-points, bands at 7 k-points): 7.6 min on 32 vCPUs (AMD EPYC).", "Our DFT code, r²SCAN single point with band energies (32 atoms, 32 k-points, bands at 4 k-points): 20 s on 16 vCPUs (AMD EPYC).", "Our DFT code, r²SCAN DFPT Γ-point phonons, permittivity and Born charges with their ground state (32 atoms, 40 k-points, 105-point k-mesh for the density and further k-points of its own for the field's response): 24 min on 16 vCPUs (AMD EPYC).", "pydefect, finite-size charge corrections, 11 runs: 2 to 3 s each on 4 vCPUs (AMD EPYC), summing to 27 s.", "Its runs, timed or not, include those on the perfect crystal, and any on an element, but not those behind its hull of competing phases."]}}